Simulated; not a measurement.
{"material": "amorphous Zr₀.₈Nb₀.₂O₂.₁ on 4H-SiC", "family": "amorphous insulators on GaN and silicon carbide", "design": {"channel": "4H-SiC", "host": "Zr", "guest": "Nb", "share": 0.2, "nitrogen": 0}, "what": "one periodic stack of amorphous Zr₀.₈Nb₀.₂O₂.₁ and 4H-SiC(0001), with two interfaces", "formula": "Nb6Zr24C120H24O75Si120", "method": "Quenched from the melt with the learned potential PET-MAD, and partly relaxed in r²SCAN with the channel's inner planes held. The barriers use this stack's line-up, HSE06 edges for the channel, and dielectric-dependent PBE0 edges for the vibrating glass. The channel is two mirrored halves, whose backs are capped with hydrogen and face each other across a gap.", "check_against_measurements": {"summary": "Barriers for holes were compared with 18 photoemission values from three groups, mostly of simple oxides on GaN. A change of insulator within one group's values was 0.63 eV off, against 1.03 eV for predicting no change, but among the metal oxides alone it was hardly better than predicting no change. Barriers for electrons failed the same check (1.6 eV off, no better than no change), and oxynitrides, the interface's own dipole and the other properties are unchecked.", "properties": {"barrier for holes": {"bar": "missed, with an error in a change of 0.63 eV, where 0.5 was allowed and predicting no change gives 1.03", "least_change_taken_as_resolved": "0.65 eV"}}, "failed": {"barrier for electrons": "an error in a change of 1.63 eV, against a bar of 0.50 and 1.60 for predicting no change"}}, "known_limit": "Against 12 measured cases on GaN and SiC, ten of this method's conduction edges were within about 0.8 eV, as often high as low. MgO's was about 3 eV too low, and that of an oxide of Al and Ti 1.5 eV too high. So a change in the barrier for electrons between insulators was no better than predicting none.", "caveats": ["By our own rule, a cell is partly crystallised if its cations' strongest Bragg peak is over half a perfect crystal's. Glassy ones have 0.15 to 0.4 of it, and some lie between.", "The hybrid's gaps of these glasses can miss those of real films by about 2 eV either way. Silica's is 9.9 eV against a measured 8.9 (Afanas'ev and Stesmans, 2000), and MgO's barriers on GaN are 2.3 eV for holes and 0.1 for electrons, against a measured 1.2 and 2.8 (Supardan and colleagues, 2019)."], "quench_ps": 13.8, "partly_crystallised": false, "strongest_bragg_peak_of_the_cations": 0.344, "barriers_ev": {"electrons": 0.181, "holes": 1.955}, "r2scan_gap_at_one_k_point_ev": 2.183, "largest_force_left_ev_angstrom": 0.115, "structure_from_learned_potential": {"lattice_angstrom": [[9.228, 5.328, 0.0], [-9.228, 5.328, 0.0], [0.0, 0.0, 43.643]], "sites_fractional": [["Si", 0.9972, 0.4998, 0.6272], ["Si", 0.1689, 0.8368, 0.6289], ["Si", 0.001, 0.9993, 0.6303], ["Si", 0.1678, 0.3349, 0.6284], ["Si", 0.3335, 0.6677, 0.6253], ["Si", 0.3333, 0.1674, 0.6286], ["Si", 0.4966, 0.4993, 0.6277], ["Si", 0.6652, 0.8339, 0.6269], ["Si", 0.4992, 0.0014, 0.6275], ["Si", 0.6683, 0.3338, 0.6282], ["Si", 0.8304, 0.6735, 0.6312], ["Si", 0.8297, 0.1654, 0.6287], ["C", 0.1646, 0.6672, 0.6136], ["C", 0.3338, 0.0024, 0.6135], ["C", 0.1664, 0.1672, 0.6147], ["C", 0.3323, 0.4996, 0.6125], ["C", 0.4998, 0.8357, 0.6128], ["C", 0.5003, 0.3336, 0.6144], ["C", 0.6641, 0.6663, 0.6138], ["C", 0.8345, 0.001, 0.6145], ["C", 0.6659, 0.1671, 0.6132], ["C", 0.8323, 0.5047, 0.6149], ["C", 0.9995, 0.8334, 0.6148], ["C", 0.9987, 0.3324, 0.6142], ["Si", 0.1657, 0.6668, 0.5702], ["Si", 0.3333, 0.0007, 0.5704], ["Si", 0.1663, 0.1664, 0.5709], ["Si", 0.3331, 0.4996, 0.5698], ["Si", 0.5002, 0.834, 0.5698], ["Si", 0.5, 0.3331, 0.5706], ["Si", 0.6665, 0.6664, 0.5705], ["Si", 0.8341, 0.0004, 0.5708], ["Si", 0.6665, 0.1667, 0.5702], ["Si", 0.8332, 0.5016, 0.5709], ["Si", 0.9996, 0.8331, 0.5712], ["Si", 0.9997, 0.3328, 0.5706], ["C", 0.1667, 0.5, 0.5559], ["C", 0.3333, 0.8333, 0.5559], ["C", 0.1667, 1.0, 0.5559], ["C", 0.3333, 0.3333, 0.5559], ["C", 0.5, 0.6667, 0.5559], ["C", 0.5, 0.1667, 0.5559], ["C", 0.6667, 0.5, 0.5559], ["C", 0.8333, 0.8333, 0.5559], ["C", 0.6667, 1.0, 0.5559], ["C", 0.8333, 0.3333, 0.5559], ["C", 0.0, 0.6667, 0.5559], ["C", 0.0, 0.1667, 0.5559], ["Si", 0.1667, 0.5, 0.5125], ["Si", 0.3333, 0.8333, 0.5125], ["Si", 0.1667, 1.0, 0.5125], ["Si", 0.3333, 0.3333, 0.5125], ["Si", 0.5, 0.6667, 0.5125], ["Si", 0.5, 0.1667, 0.5125], ["Si", 0.6667, 0.5, 0.5125], ["Si", 0.8333, 0.8333, 0.5125], ["Si", 0.6667, 1.0, 0.5125], ["Si", 0.8333, 0.3333, 0.5125], ["Si", 0.0, 0.6667, 0.5125], ["Si", 0.0, 0.1667, 0.5125], ["C", 0.1667, 0.6667, 0.4981], ["C", 0.3333, 0.0, 0.4981], ["C", 0.1667, 0.1667, 0.4981], ["C", 0.3333, 0.5, 0.4981], ["C", 0.5, 0.8333, 0.4981], ["C", 0.5, 0.3333, 0.4981], ["C", 0.6667, 0.6667, 0.4981], ["C", 0.8333, 0.0, 0.4981], ["C", 0.6667, 0.1667, 0.4981], ["C", 0.8333, 0.5, 0.4981], ["C", 0.0, 0.8333, 0.4981], ["C", 0.0, 0.3333, 0.4981], ["Si", 0.1667, 0.6667, 0.4548], ["Si", 0.3333, 0.0, 0.4548], ["Si", 0.1667, 0.1667, 0.4548], ["Si", 0.3333, 0.5, 0.4548], ["Si", 0.5, 0.8333, 0.4548], ["Si", 0.5, 0.3333, 0.4548], ["Si", 0.6667, 0.6667, 0.4548], ["Si", 0.8333, 0.0, 0.4548], ["Si", 0.6667, 0.1667, 0.4548], ["Si", 0.8333, 0.5, 0.4548], ["Si", 0.0, 0.8333, 0.4548], ["Si", 0.0, 0.3333, 0.4548], ["C", 1.0, 0.5, 0.4405], ["C", 0.1667, 0.8333, 0.4405], ["C", 0.0, 0.0, 0.4405], ["C", 0.1667, 0.3333, 0.4405], ["C", 0.3333, 0.6667, 0.4405], ["C", 0.3333, 0.1667, 0.4405], ["C", 0.5, 0.5, 0.4405], ["C", 0.6667, 0.8333, 0.4405], ["C", 0.5, 1.0, 0.4405], ["C", 0.6667, 0.3333, 0.4405], ["C", 0.8333, 0.6667, 0.4405], ["C", 0.8333, 0.1667, 0.4405], ["Si", 1.0, 0.5, 0.3972], ["Si", 0.1667, 0.8333, 0.3972], ["Si", 0.0, 0.0, 0.3972], ["Si", 0.1667, 0.3333, 0.3972], ["Si", 0.3333, 0.6667, 0.3972], ["Si", 0.3333, 0.1667, 0.3972], ["Si", 0.5, 0.5, 0.3972], ["Si", 0.6667, 0.8333, 0.3972], ["Si", 0.5, 1.0, 0.3972], ["Si", 0.6667, 0.3333, 0.3972], ["Si", 0.8333, 0.6667, 0.3972], ["Si", 0.8333, 0.1667, 0.3972], ["C", 0.1667, 0.6667, 0.3827], ["C", 0.3333, 0.0, 0.3827], ["C", 0.1667, 0.1667, 0.3827], ["C", 0.3333, 0.5, 0.3827], ["C", 0.5, 0.8333, 0.3827], ["C", 0.5, 0.3333, 0.3827], ["C", 0.6667, 0.6667, 0.3827], ["C", 0.8333, 0.0, 0.3827], ["C", 0.6667, 0.1667, 0.3827], ["C", 0.8333, 0.5, 0.3827], ["C", 0.0, 0.8333, 0.3827], ["C", 0.0, 0.3333, 0.3827], ["H", 0.1667, 0.6667, 0.3582], ["H", 0.3333, 0.0, 0.3582], ["H", 0.1667, 0.1667, 0.3582], ["H", 0.3333, 0.5, 0.3582], ["H", 0.5, 0.8333, 0.3582], ["H", 0.5, 0.3333, 0.3582], ["H", 0.6667, 0.6667, 0.3582], ["H", 0.8333, 0.0, 0.3582], ["H", 0.6667, 0.1667, 0.3582], ["H", 0.8333, 0.5, 0.3582], ["H", 0.0, 0.8333, 0.3582], ["H", 0.0, 0.3333, 0.3582], ["Si", 0.0051, 0.5029, 0.9998], ["Si", 0.1671, 0.8387, 0.9993], ["Si", 0.9988, 0.0006, 0.9997], ["Si", 0.1678, 0.3365, 0.9991], ["Si", 0.3349, 0.6739, 0.0007], ["Si", 0.3342, 0.171, 0.0008], ["Si", 0.4996, 0.5023, 0.9983], ["Si", 0.6668, 0.8371, 0.9991], ["Si", 0.5007, 0.005, 0.9995], ["Si", 0.6662, 0.3379, 0.9993], ["Si", 0.8361, 0.67, 0.9993], ["Si", 0.836, 0.1715, 0.9988], ["C", 0.1667, 0.6713, 0.0142], ["C", 0.3339, 0.0031, 0.0142], ["C", 0.1663, 0.1689, 0.0139], ["C", 0.3346, 0.5043, 0.0134], ["C", 0.5019, 0.8389, 0.0145], ["C", 0.5007, 0.3374, 0.0143], ["C", 0.6677, 0.6689, 0.0129], ["C", 0.8334, 0.0032, 0.0138], ["C", 0.6677, 0.1708, 0.0132], ["C", 0.836, 0.5026, 0.0135], ["C", 0.0005, 0.8351, 0.0145], ["C", 0.002, 0.3365, 0.0143], ["Si", 0.1663, 0.6674, 0.0576], ["Si", 0.3333, 0.0002, 0.0576], ["Si", 0.1664, 0.167, 0.0574], ["Si", 0.3336, 0.5006, 0.0572], ["Si", 0.5006, 0.8346, 0.0576], ["Si", 0.5002, 0.3342, 0.0576], ["Si", 0.6668, 0.667, 0.057], ["Si", 0.8332, 0.0006, 0.0572], ["Si", 0.6669, 0.1673, 0.0571], ["Si", 0.8339, 0.5004, 0.0573], ["Si", 0.0, 0.8334, 0.0576], ["Si", 0.0003, 0.3338, 0.0575], ["C", 0.1667, 0.5, 0.072], ["C", 0.3333, 0.8333, 0.072], ["C", 0.1667, 1.0, 0.072], ["C", 0.3333, 0.3333, 0.072], ["C", 0.5, 0.6667, 0.072], ["C", 0.5, 0.1667, 0.072], ["C", 0.6667, 0.5, 0.072], ["C", 0.8333, 0.8333, 0.072], ["C", 0.6667, 1.0, 0.072], ["C", 0.8333, 0.3333, 0.072], ["C", 0.0, 0.6667, 0.072], ["C", 0.0, 0.1667, 0.072], ["Si", 0.1667, 0.5, 0.1154], ["Si", 0.3333, 0.8333, 0.1154], ["Si", 0.1667, 1.0, 0.1154], ["Si", 0.3333, 0.3333, 0.1154], ["Si", 0.5, 0.6667, 0.1154], ["Si", 0.5, 0.1667, 0.1154], ["Si", 0.6667, 0.5, 0.1154], ["Si", 0.8333, 0.8333, 0.1154], ["Si", 0.6667, 1.0, 0.1154], ["Si", 0.8333, 0.3333, 0.1154], ["Si", 0.0, 0.6667, 0.1154], ["Si", 0.0, 0.1667, 0.1154], ["C", 0.1667, 0.6667, 0.1298], ["C", 0.3333, 0.0, 0.1298], ["C", 0.1667, 0.1667, 0.1298], ["C", 0.3333, 0.5, 0.1298], ["C", 0.5, 0.8333, 0.1298], ["C", 0.5, 0.3333, 0.1298], ["C", 0.6667, 0.6667, 0.1298], ["C", 0.8333, 0.0, 0.1298], ["C", 0.6667, 0.1667, 0.1298], ["C", 0.8333, 0.5, 0.1298], ["C", 0.0, 0.8333, 0.1298], ["C", 0.0, 0.3333, 0.1298], ["Si", 0.1667, 0.6667, 0.1731], ["Si", 0.3333, 0.0, 0.1731], ["Si", 0.1667, 0.1667, 0.1731], ["Si", 0.3333, 0.5, 0.1731], ["Si", 0.5, 0.8333, 0.1731], ["Si", 0.5, 0.3333, 0.1731], ["Si", 0.6667, 0.6667, 0.1731], ["Si", 0.8333, 0.0, 0.1731], ["Si", 0.6667, 0.1667, 0.1731], ["Si", 0.8333, 0.5, 0.1731], ["Si", 0.0, 0.8333, 0.1731], ["Si", 0.0, 0.3333, 0.1731], ["C", 1.0, 0.5, 0.1874], ["C", 0.1667, 0.8333, 0.1874], ["C", 0.0, 0.0, 0.1874], ["C", 0.1667, 0.3333, 0.1874], ["C", 0.3333, 0.6667, 0.1874], ["C", 0.3333, 0.1667, 0.1874], ["C", 0.5, 0.5, 0.1874], ["C", 0.6667, 0.8333, 0.1874], ["C", 0.5, 1.0, 0.1874], ["C", 0.6667, 0.3333, 0.1874], ["C", 0.8333, 0.6667, 0.1874], ["C", 0.8333, 0.1667, 0.1874], ["Si", 1.0, 0.5, 0.2308], ["Si", 0.1667, 0.8333, 0.2308], ["Si", 0.0, 0.0, 0.2308], ["Si", 0.1667, 0.3333, 0.2308], ["Si", 0.3333, 0.6667, 0.2308], ["Si", 0.3333, 0.1667, 0.2308], ["Si", 0.5, 0.5, 0.2308], ["Si", 0.6667, 0.8333, 0.2308], ["Si", 0.5, 1.0, 0.2308], ["Si", 0.6667, 0.3333, 0.2308], ["Si", 0.8333, 0.6667, 0.2308], ["Si", 0.8333, 0.1667, 0.2308], ["C", 0.1667, 0.6667, 0.2452], ["C", 0.3333, 0.0, 0.2452], ["C", 0.1667, 0.1667, 0.2452], ["C", 0.3333, 0.5, 0.2452], ["C", 0.5, 0.8333, 0.2452], ["C", 0.5, 0.3333, 0.2452], ["C", 0.6667, 0.6667, 0.2452], ["C", 0.8333, 0.0, 0.2452], ["C", 0.6667, 0.1667, 0.2452], ["C", 0.8333, 0.5, 0.2452], ["C", 0.0, 0.8333, 0.2452], ["C", 0.0, 0.3333, 0.2452], ["H", 0.1667, 0.6667, 0.2697], ["H", 0.3333, 0.0, 0.2697], ["H", 0.1667, 0.1667, 0.2697], ["H", 0.3333, 0.5, 0.2697], ["H", 0.5, 0.8333, 0.2697], ["H", 0.5, 0.3333, 0.2697], ["H", 0.6667, 0.6667, 0.2697], ["H", 0.8333, 0.0, 0.2697], ["H", 0.6667, 0.1667, 0.2697], ["H", 0.8333, 0.5, 0.2697], ["H", 0.0, 0.8333, 0.2697], ["H", 0.0, 0.3333, 0.2697], ["O", 0.5158, 0.0, 0.8022], ["O", 0.3926, 0.6874, 0.9093], ["Zr", 0.1733, 0.553, 0.7584], ["Zr", 0.5197, 0.2081, 0.8078], ["O", 0.0728, 0.0971, 0.8488], ["Zr", 0.8469, 0.9985, 0.8747], ["O", 0.9913, 0.9821, 0.9627], ["O", 0.668, 0.9588, 0.8961], ["O", 0.1879, 0.6659, 0.7181], ["O", 0.2125, 0.403, 0.8373], ["O", 0.7503, 0.1688, 0.7235], ["O", 0.5211, 0.4703, 0.723], ["O", 0.2928, 0.997, 0.8544], ["O", 0.81, 0.1612, 0.6661], ["Zr", 0.3277, 0.3229, 0.7012], ["O", 0.0167, 0.5055, 0.9609], ["O", 0.6555, 0.8314, 0.6643], ["O", 0.7737, 0.4364, 0.7227], ["O", 0.19, 0.8524, 0.6657], ["O", 0.0377, 0.3505, 0.7739], ["Zr", 0.0186, 0.2563, 0.8166], ["Nb", 0.3452, 0.0415, 0.932], ["O", 0.4626, 0.1949, 0.9075], ["Zr", 0.4918, 0.8777, 0.7655], ["Zr", 0.0083, 0.2848, 0.9301], ["O", 0.0131, 0.673, 0.9141], ["O", 0.1461, 0.4775, 0.9029], ["O", 0.8745, 0.085, 0.7879], ["Zr", 0.1971, 0.6624, 0.9279], ["O", 0.8642, 0.1779, 0.8515], ["Zr", 0.9846, 0.8483, 0.9302], ["O", 0.3848, 0.2627, 0.8363], ["O", 0.7803, 0.6995, 0.7276], ["O", 0.6135, 0.2194, 0.8477], ["O", 0.8153, 0.6914, 0.6685], ["Zr", 0.6751, 0.4913, 0.756], ["Zr", 0.8143, 0.8627, 0.792], ["O", 0.2811, 0.4838, 0.7189], ["O", 0.9976, 0.5743, 0.7694], ["O", 0.1749, 0.0078, 0.9089], ["Zr", 0.3308, 0.0011, 0.6974], ["O", 0.6951, 0.4822, 0.9021], ["Zr", 0.8051, 0.3379, 0.8619], ["Nb", 0.2488, 0.1427, 0.8665], ["O", 0.9948, 0.4864, 0.6656], ["O", 0.149, 0.9239, 0.7228], ["Zr", 0.3356, 0.5506, 0.8732], ["O", 0.3167, 0.0479, 0.7902], ["Zr", 0.2988, 0.8532, 0.8252], ["O", 0.841, 0.8065, 0.8954], ["O", 0.7081, 0.3605, 0.7862], ["O", 0.9557, 0.426, 0.8262], ["Zr", 0.6433, 0.9745, 0.697], ["Zr", 0.6994, 0.6358, 0.8652], ["Zr", 0.536, 0.868, 0.9305], ["O", 0.6549, 0.8386, 0.9619], ["Zr", 0.2046, 0.0906, 0.7607], ["O", 0.184, 0.3514, 0.666], ["Nb", 0.8202, 0.3352, 0.6966], ["O", 0.6265, 0.8087, 0.7773], ["O", 0.8489, 0.6702, 0.961], ["O", 0.4938, 0.0079, 0.9611], ["O", 0.5279, 0.5723, 0.8932], ["O", 0.8562, 0.3394, 0.9074], ["O", 0.499, 0.9999, 0.6656], ["O", 0.7849, 0.8346, 0.8389], ["O", 0.6692, 0.3544, 0.9617], ["O", 0.3336, 0.6936, 0.9637], ["O", 0.1868, 0.232, 0.7917], ["Nb", 0.3662, 0.4223, 0.8072], ["O", 0.5486, 0.7801, 0.7184], ["O", 0.3239, 0.7113, 0.8488], ["O", 0.9825, 0.1183, 0.9071], ["O", 0.4719, 0.972, 0.7255], ["O", 0.5044, 0.5609, 0.8363], ["O", 0.3428, 0.8793, 0.9142], ["O", 0.3389, 0.5366, 0.78], ["O", 0.8476, 0.184, 0.9617], ["O", 0.1694, 0.8493, 0.961], ["O", 0.1325, 0.195, 0.7259], ["O", 0.0758, 0.7469, 0.8207], ["Zr", 0.9459, 0.1761, 0.743], ["Zr", 0.9524, 0.884, 0.7084], ["O", 0.8362, 0.9877, 0.7158], ["O", 0.4803, 0.3676, 0.7817], ["O", 0.7925, 0.6489, 0.7894], ["O", 0.2931, 0.7539, 0.7804], ["Zr", 0.4868, 0.3989, 0.921], ["Nb", 0.922, 0.5763, 0.8071], ["Nb", 0.182, 0.5345, 0.6906], ["O", 0.4855, 0.4938, 0.6655], ["O", 0.3418, 0.172, 0.9631], ["O", 0.0059, 0.3736, 0.7152], ["O", 0.3047, 0.3167, 0.8931], ["Zr", 0.8348, 0.4875, 0.9336], ["O", 0.1619, 0.3334, 0.9619], ["O", 0.3372, 0.1703, 0.6669], ["O", 0.0055, 0.9919, 0.6674], ["Zr", 0.6194, 0.6571, 0.6975], ["O", 0.794, 0.5284, 0.8464], ["O", 0.6863, 0.3326, 0.6655], ["O", 0.3667, 0.1791, 0.7253], ["O", 0.9854, 0.9474, 0.7609], ["O", 0.3268, 0.661, 0.6627], ["O", 0.494, 0.4923, 0.9609]]}, "structure_after_r2scan": {"lattice_angstrom": [[9.228, 5.328, 0.0], [-9.228, 5.328, 0.0], [0.0, 0.0, 43.643]], "sites_fractional": [["Si", 0.9969, 0.4977, 0.6274], ["Si", 0.1679, 0.8343, 0.6288], ["Si", 0.0008, 0.9976, 0.6301], ["Si", 0.1676, 0.3329, 0.6283], ["Si", 0.333, 0.6659, 0.6254], ["Si", 0.3331, 0.1655, 0.6284], ["Si", 0.4964, 0.4972, 0.6278], ["Si", 0.664, 0.8311, 0.627], ["Si", 0.4989, 0.9995, 0.6274], ["Si", 0.6686, 0.332, 0.6284], ["Si", 0.8308, 0.6721, 0.631], ["Si", 0.829, 0.1629, 0.6286], ["C", 0.1642, 0.6653, 0.6137], ["C", 0.3333, 0.0003, 0.6135], ["C", 0.1662, 0.1657, 0.6147], ["C", 0.3323, 0.4984, 0.6127], ["C", 0.4992, 0.8337, 0.6129], ["C", 0.5006, 0.3321, 0.6145], ["C", 0.664, 0.6644, 0.614], ["C", 0.8336, 0.9986, 0.6147], ["C", 0.6655, 0.1655, 0.6132], ["C", 0.8324, 0.5034, 0.6152], ["C", 0.9994, 0.832, 0.6147], ["C", 0.9981, 0.3305, 0.6144], ["Si", 0.1655, 0.6664, 0.5702], ["Si", 0.3333, 0.0003, 0.5703], ["Si", 0.1663, 0.1662, 0.5708], ["Si", 0.3332, 0.4994, 0.5699], ["Si", 0.5, 0.8336, 0.5698], ["Si", 0.5002, 0.3328, 0.5707], ["Si", 0.6664, 0.6661, 0.5705], ["Si", 0.8338, 1.0, 0.5708], ["Si", 0.6663, 0.1664, 0.5702], ["Si", 0.8332, 0.5013, 0.571], ["Si", 0.9995, 0.8327, 0.5711], ["Si", 0.9996, 0.3324, 0.5706], ["C", 0.1667, 0.5, 0.5559], ["C", 0.3333, 0.8333, 0.5559], ["C", 0.1667, 1.0, 0.5559], ["C", 0.3333, 0.3333, 0.5559], ["C", 0.5, 0.6667, 0.5559], ["C", 0.5, 0.1667, 0.5559], ["C", 0.6667, 0.5, 0.5559], ["C", 0.8333, 0.8333, 0.5559], ["C", 0.6667, 1.0, 0.5559], ["C", 0.8333, 0.3333, 0.5559], ["C", 0.0, 0.6667, 0.5559], ["C", 0.0, 0.1667, 0.5559], ["Si", 0.1667, 0.5, 0.5125], ["Si", 0.3333, 0.8333, 0.5125], ["Si", 0.1667, 1.0, 0.5125], ["Si", 0.3333, 0.3333, 0.5125], ["Si", 0.5, 0.6667, 0.5125], ["Si", 0.5, 0.1667, 0.5125], ["Si", 0.6667, 0.5, 0.5125], ["Si", 0.8333, 0.8333, 0.5125], ["Si", 0.6667, 1.0, 0.5125], ["Si", 0.8333, 0.3333, 0.5125], ["Si", 0.0, 0.6667, 0.5125], ["Si", 0.0, 0.1667, 0.5125], ["C", 0.1667, 0.6667, 0.4981], ["C", 0.3333, 0.0, 0.4981], ["C", 0.1667, 0.1667, 0.4981], ["C", 0.3333, 0.5, 0.4981], ["C", 0.5, 0.8333, 0.4981], ["C", 0.5, 0.3333, 0.4981], ["C", 0.6667, 0.6667, 0.4981], ["C", 0.8333, 0.0, 0.4981], ["C", 0.6667, 0.1667, 0.4981], ["C", 0.8333, 0.5, 0.4981], ["C", 0.0, 0.8333, 0.4981], ["C", 0.0, 0.3333, 0.4981], ["Si", 0.1667, 0.6667, 0.4548], ["Si", 0.3333, 0.0, 0.4548], ["Si", 0.1667, 0.1667, 0.4548], ["Si", 0.3333, 0.5, 0.4548], ["Si", 0.5, 0.8333, 0.4548], ["Si", 0.5, 0.3333, 0.4548], ["Si", 0.6667, 0.6667, 0.4548], ["Si", 0.8333, 0.0, 0.4548], ["Si", 0.6667, 0.1667, 0.4548], ["Si", 0.8333, 0.5, 0.4548], ["Si", 0.0, 0.8333, 0.4548], ["Si", 0.0, 0.3333, 0.4548], ["C", 1.0, 0.5, 0.4405], ["C", 0.1667, 0.8333, 0.4405], ["C", 0.0, 0.0, 0.4405], ["C", 0.1667, 0.3333, 0.4405], ["C", 0.3333, 0.6667, 0.4405], ["C", 0.3333, 0.1667, 0.4405], ["C", 0.5, 0.5, 0.4405], ["C", 0.6667, 0.8333, 0.4405], ["C", 0.5, 1.0, 0.4405], ["C", 0.6667, 0.3333, 0.4405], ["C", 0.8333, 0.6667, 0.4405], ["C", 0.8333, 0.1667, 0.4405], ["Si", 1.0, 0.5, 0.3972], ["Si", 0.1667, 0.8333, 0.3972], ["Si", 0.0, 0.0, 0.3972], ["Si", 0.1667, 0.3333, 0.3972], ["Si", 0.3333, 0.6667, 0.3972], ["Si", 0.3333, 0.1667, 0.3972], ["Si", 0.5, 0.5, 0.3972], ["Si", 0.6667, 0.8333, 0.3972], ["Si", 0.5, 1.0, 0.3972], ["Si", 0.6667, 0.3333, 0.3972], ["Si", 0.8333, 0.6667, 0.3972], ["Si", 0.8333, 0.1667, 0.3972], ["C", 0.1667, 0.6667, 0.3827], ["C", 0.3333, 0.0, 0.3827], ["C", 0.1667, 0.1667, 0.3827], ["C", 0.3333, 0.5, 0.3827], ["C", 0.5, 0.8333, 0.3827], ["C", 0.5, 0.3333, 0.3827], ["C", 0.6667, 0.6667, 0.3827], ["C", 0.8333, 0.0, 0.3827], ["C", 0.6667, 0.1667, 0.3827], ["C", 0.8333, 0.5, 0.3827], ["C", 0.0, 0.8333, 0.3827], ["C", 0.0, 0.3333, 0.3827], ["H", 0.1667, 0.6667, 0.3582], ["H", 0.3333, 0.0, 0.3582], ["H", 0.1667, 0.1667, 0.3582], ["H", 0.3333, 0.5, 0.3582], ["H", 0.5, 0.8333, 0.3582], ["H", 0.5, 0.3333, 0.3582], ["H", 0.6667, 0.6667, 0.3582], ["H", 0.8333, 0.0, 0.3582], ["H", 0.6667, 0.1667, 0.3582], ["H", 0.8333, 0.5, 0.3582], ["H", 0.0, 0.8333, 0.3582], ["H", 0.0, 0.3333, 0.3582], ["Si", 0.0048, 0.5003, 0.0001], ["Si", 0.1668, 0.8369, 0.9996], ["Si", 0.9984, 0.9976, 0.9999], ["Si", 0.1665, 0.3332, 0.9992], ["Si", 0.3343, 0.671, 0.0007], ["Si", 0.3346, 0.1689, 0.0007], ["Si", 0.4989, 0.4996, 0.9985], ["Si", 0.6665, 0.8343, 0.9995], ["Si", 0.5007, 0.0021, 0.9998], ["Si", 0.6658, 0.3355, 0.9996], ["Si", 0.8357, 0.6674, 0.9994], ["Si", 0.8356, 0.1688, 0.9991], ["C", 0.1667, 0.6694, 0.0142], ["C", 0.3342, 0.0014, 0.0142], ["C", 0.1665, 0.1665, 0.0137], ["C", 0.3336, 0.5017, 0.0133], ["C", 0.5014, 0.8362, 0.0145], ["C", 0.5003, 0.3352, 0.0144], ["C", 0.6674, 0.6665, 0.0129], ["C", 0.8332, 0.0009, 0.0139], ["C", 0.6675, 0.1686, 0.0132], ["C", 0.8358, 0.5004, 0.0135], ["C", 0.0001, 0.8329, 0.0146], ["C", 0.0015, 0.3341, 0.0145], ["Si", 0.1662, 0.6671, 0.0576], ["Si", 0.3334, 1.0, 0.0576], ["Si", 0.1664, 0.1666, 0.0573], ["Si", 0.3334, 0.5001, 0.0571], ["Si", 0.5004, 0.8341, 0.0576], ["Si", 0.5, 0.3337, 0.0575], ["Si", 0.6667, 0.6665, 0.057], ["Si", 0.8332, 0.0001, 0.0572], ["Si", 0.6668, 0.1669, 0.0571], ["Si", 0.8339, 0.5, 0.0573], ["Si", 0.9999, 0.8329, 0.0576], ["Si", 0.0002, 0.3334, 0.0575], ["C", 0.1667, 0.5, 0.072], ["C", 0.3333, 0.8333, 0.072], ["C", 0.1667, 1.0, 0.072], ["C", 0.3333, 0.3333, 0.072], ["C", 0.5, 0.6667, 0.072], ["C", 0.5, 0.1667, 0.072], ["C", 0.6667, 0.5, 0.072], ["C", 0.8333, 0.8333, 0.072], ["C", 0.6667, 1.0, 0.072], ["C", 0.8333, 0.3333, 0.072], ["C", 0.0, 0.6667, 0.072], ["C", 0.0, 0.1667, 0.072], ["Si", 0.1667, 0.5, 0.1154], ["Si", 0.3333, 0.8333, 0.1154], ["Si", 0.1667, 1.0, 0.1154], ["Si", 0.3333, 0.3333, 0.1154], ["Si", 0.5, 0.6667, 0.1154], ["Si", 0.5, 0.1667, 0.1154], ["Si", 0.6667, 0.5, 0.1154], ["Si", 0.8333, 0.8333, 0.1154], ["Si", 0.6667, 1.0, 0.1154], ["Si", 0.8333, 0.3333, 0.1154], ["Si", 0.0, 0.6667, 0.1154], ["Si", 0.0, 0.1667, 0.1154], ["C", 0.1667, 0.6667, 0.1298], ["C", 0.3333, 0.0, 0.1298], ["C", 0.1667, 0.1667, 0.1298], ["C", 0.3333, 0.5, 0.1298], ["C", 0.5, 0.8333, 0.1298], ["C", 0.5, 0.3333, 0.1298], ["C", 0.6667, 0.6667, 0.1298], ["C", 0.8333, 0.0, 0.1298], ["C", 0.6667, 0.1667, 0.1298], ["C", 0.8333, 0.5, 0.1298], ["C", 0.0, 0.8333, 0.1298], ["C", 0.0, 0.3333, 0.1298], ["Si", 0.1667, 0.6667, 0.1731], ["Si", 0.3333, 0.0, 0.1731], ["Si", 0.1667, 0.1667, 0.1731], ["Si", 0.3333, 0.5, 0.1731], ["Si", 0.5, 0.8333, 0.1731], ["Si", 0.5, 0.3333, 0.1731], ["Si", 0.6667, 0.6667, 0.1731], ["Si", 0.8333, 0.0, 0.1731], ["Si", 0.6667, 0.1667, 0.1731], ["Si", 0.8333, 0.5, 0.1731], ["Si", 0.0, 0.8333, 0.1731], ["Si", 0.0, 0.3333, 0.1731], ["C", 1.0, 0.5, 0.1874], ["C", 0.1667, 0.8333, 0.1874], ["C", 0.0, 0.0, 0.1874], ["C", 0.1667, 0.3333, 0.1874], ["C", 0.3333, 0.6667, 0.1874], ["C", 0.3333, 0.1667, 0.1874], ["C", 0.5, 0.5, 0.1874], ["C", 0.6667, 0.8333, 0.1874], ["C", 0.5, 1.0, 0.1874], ["C", 0.6667, 0.3333, 0.1874], ["C", 0.8333, 0.6667, 0.1874], ["C", 0.8333, 0.1667, 0.1874], ["Si", 1.0, 0.5, 0.2308], ["Si", 0.1667, 0.8333, 0.2308], ["Si", 0.0, 0.0, 0.2308], ["Si", 0.1667, 0.3333, 0.2308], ["Si", 0.3333, 0.6667, 0.2308], ["Si", 0.3333, 0.1667, 0.2308], ["Si", 0.5, 0.5, 0.2308], ["Si", 0.6667, 0.8333, 0.2308], ["Si", 0.5, 1.0, 0.2308], ["Si", 0.6667, 0.3333, 0.2308], ["Si", 0.8333, 0.6667, 0.2308], ["Si", 0.8333, 0.1667, 0.2308], ["C", 0.1667, 0.6667, 0.2452], ["C", 0.3333, 0.0, 0.2452], ["C", 0.1667, 0.1667, 0.2452], ["C", 0.3333, 0.5, 0.2452], ["C", 0.5, 0.8333, 0.2452], ["C", 0.5, 0.3333, 0.2452], ["C", 0.6667, 0.6667, 0.2452], ["C", 0.8333, 0.0, 0.2452], ["C", 0.6667, 0.1667, 0.2452], ["C", 0.8333, 0.5, 0.2452], ["C", 0.0, 0.8333, 0.2452], ["C", 0.0, 0.3333, 0.2452], ["H", 0.1667, 0.6667, 0.2697], ["H", 0.3333, 0.0, 0.2697], ["H", 0.1667, 0.1667, 0.2697], ["H", 0.3333, 0.5, 0.2697], ["H", 0.5, 0.8333, 0.2697], ["H", 0.5, 0.3333, 0.2697], ["H", 0.6667, 0.6667, 0.2697], ["H", 0.8333, 0.0, 0.2697], ["H", 0.6667, 0.1667, 0.2697], ["H", 0.8333, 0.5, 0.2697], ["H", 0.0, 0.8333, 0.2697], ["H", 0.0, 0.3333, 0.2697], ["O", 0.5125, 0.9844, 0.801], ["O", 0.3897, 0.6746, 0.9089], ["Zr", 0.1703, 0.5347, 0.7579], ["Zr", 0.5171, 0.1908, 0.8074], ["O", 0.0704, 0.0787, 0.8496], ["Zr", 0.8433, 0.9814, 0.8747], ["O", 0.9909, 0.9779, 0.9629], ["O", 0.6642, 0.9419, 0.896], ["O", 0.1867, 0.6559, 0.7187], ["O", 0.2101, 0.3849, 0.8377], ["O", 0.7509, 0.1591, 0.7235], ["O", 0.519, 0.4623, 0.723], ["O", 0.2909, 0.9801, 0.8542], ["O", 0.8099, 0.1567, 0.6664], ["Zr", 0.3264, 0.3145, 0.7007], ["O", 0.0165, 0.5011, 0.9613], ["O", 0.6517, 0.8241, 0.6646], ["O", 0.772, 0.4233, 0.723], ["O", 0.1853, 0.846, 0.6658], ["O", 0.035, 0.3334, 0.7739], ["Zr", 0.0157, 0.2404, 0.8166], ["Nb", 0.3456, 0.0311, 0.9327], ["O", 0.4655, 0.1832, 0.9081], ["Zr", 0.4898, 0.8618, 0.7643], ["Zr", 0.0041, 0.2698, 0.9299], ["O", 0.0133, 0.6658, 0.9148], ["O", 0.1436, 0.4633, 0.903], ["O", 0.869, 0.0696, 0.7882], ["Zr", 0.1944, 0.6496, 0.9278], ["O", 0.8653, 0.1641, 0.8525], ["Zr", 0.9836, 0.8435, 0.9306], ["O", 0.384, 0.246, 0.8362], ["O", 0.778, 0.6895, 0.7277], ["O", 0.6115, 0.2001, 0.8471], ["O", 0.8175, 0.6908, 0.6687], ["Zr", 0.6722, 0.4795, 0.7558], ["Zr", 0.8115, 0.8476, 0.7919], ["O", 0.2836, 0.4784, 0.7183], ["O", 0.997, 0.558, 0.77], ["O", 0.1758, 0.9969, 0.909], ["Zr", 0.3299, 0.9946, 0.6968], ["O", 0.6912, 0.4712, 0.9032], ["Zr", 0.802, 0.3196, 0.8621], ["Nb", 0.2472, 0.1261, 0.8666], ["O", 0.9946, 0.4827, 0.666], ["O", 0.1474, 0.9163, 0.7224], ["Zr", 0.3333, 0.536, 0.8732], ["O", 0.3111, 0.0316, 0.79], ["Zr", 0.2972, 0.8369, 0.8247], ["O", 0.8373, 0.7914, 0.8957], ["O", 0.7073, 0.3517, 0.7869], ["O", 0.9509, 0.4074, 0.8262], ["Zr", 0.641, 0.9674, 0.6966], ["Zr", 0.6964, 0.6193, 0.8657], ["Zr", 0.5324, 0.8548, 0.9308], ["O", 0.655, 0.8339, 0.9622], ["Zr", 0.2038, 0.0794, 0.7602], ["O", 0.1826, 0.3471, 0.666], ["Nb", 0.8226, 0.3272, 0.6961], ["O", 0.6228, 0.7925, 0.778], ["O", 0.8499, 0.6659, 0.9613], ["O", 0.4927, 0.001, 0.9613], ["O", 0.5234, 0.5563, 0.8935], ["O", 0.855, 0.3305, 0.9079], ["O", 0.4988, 0.9963, 0.6655], ["O", 0.782, 0.8189, 0.8388], ["O", 0.6681, 0.3506, 0.962], ["O", 0.3335, 0.6888, 0.9635], ["O", 0.1827, 0.2144, 0.7926], ["Nb", 0.3635, 0.4048, 0.8073], ["O", 0.549, 0.7744, 0.7192], ["O", 0.3235, 0.6953, 0.8482], ["O", 0.9755, 0.0974, 0.9083], ["O", 0.4693, 0.9628, 0.725], ["O", 0.5023, 0.5429, 0.8362], ["O", 0.3408, 0.8672, 0.915], ["O", 0.3346, 0.5167, 0.7798], ["O", 0.8465, 0.1791, 0.9619], ["O", 0.1693, 0.8487, 0.9614], ["O", 0.1348, 0.1911, 0.7263], ["O", 0.0739, 0.7254, 0.8215], ["Zr", 0.9427, 0.1598, 0.743], ["Zr", 0.9512, 0.8714, 0.7065], ["O", 0.8334, 0.9741, 0.7149], ["O", 0.4753, 0.349, 0.7812], ["O", 0.7921, 0.6358, 0.7892], ["O", 0.2923, 0.7362, 0.7798], ["Zr", 0.4837, 0.3849, 0.9225], ["Nb", 0.9177, 0.5578, 0.8072], ["Nb", 0.1828, 0.5289, 0.6902], ["O", 0.4856, 0.4895, 0.6657], ["O", 0.3444, 0.1687, 0.9627], ["O", 0.0071, 0.3657, 0.7155], ["O", 0.3028, 0.2984, 0.8936], ["Zr", 0.8347, 0.481, 0.9339], ["O", 0.158, 0.327, 0.9618], ["O", 0.3365, 0.1654, 0.6667], ["O", 0.0069, 0.9905, 0.6672], ["Zr", 0.6182, 0.6504, 0.6977], ["O", 0.7916, 0.5115, 0.8472], ["O", 0.688, 0.3292, 0.6658], ["O", 0.3667, 0.1708, 0.7249], ["O", 0.983, 0.9419, 0.76], ["O", 0.3267, 0.6594, 0.663], ["O", 0.4924, 0.4879, 0.9611]]}, "definitions": "The barrier for holes is the channel's valence edge less the insulator's, and that for electrons is the insulator's conduction edge less the channel's. By our own rule, the glass's valence edge passes over one filled level for every 20 anions, which in oxides usually puts it 0.2 to 0.7 eV under the highest, and with nitrogen can put it further. Its conduction edge passes over up to as many empty levels that are spread over fewer than ten atoms.", "run_times": ["r²SCAN and HSE06 on the channel's crystal (8 atoms): 8 s on 16 vCPUs (Intel Xeon).", "melt, quench and vibrations of the glass with PET-MAD, 6 runs (93 atoms): 754 to 887 s each on 4 vCPUs (Intel Xeon).", "r²SCAN relaxation of the glass in the DFT code, 6 runs (93 atoms): 118 to 529 s each on 16 vCPUs (AMD EPYC, Intel Xeon).", "levels of the glass in the DFT code, once with HSE06 and twice with dielectric-dependent PBE0, 6 runs (93 atoms): 171 to 803 s each on 16 vCPUs (AMD EPYC, Intel Xeon).", "melt and quench of the insulator on the channel with PET-MAD, 10 runs (273 atoms): 544 to 1,616 s each on 16 vCPUs (AMD EPYC, Intel Xeon).", "r²SCAN relaxation of the stack in the DFT code, 10 runs (369 atoms): 188 to 646 s each on 16 vCPUs (AMD EPYC, Intel Xeon)."]}